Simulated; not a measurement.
{"material": "amorphous Si₇₈Zn₂₂ oxide", "family": "silicate glasses and oxynitrides", "design": {"base": "Si", "second": "Zn", "second_percent": 22, "third": null, "third_percent": 0, "fourth": null, "fourth_percent": 0, "nitrogen": 0}, "nominal_atomic_percent": {"O": 64.03, "Si": 28.06, "Zn": 7.91}, "method": "One cell of this glass, which learned potentials quenched from the melt and DFT then relaxed. One cell's values scatter about the glass's. Springs kept the hot anions from pairing. So fast a quench leaves more disorder than a real glass has, and the composition may really crystallise or unmix. VASP then calculated the cells in r²SCAN+rVV10 at one k-point, without spin. A cell counts as relaxed if no force is over 0.15 eV/Å. A learned potential proposes how the ions follow a strain or a field, and directions in which it slides are pinned. That can leave one cell's modulus a fifth too high. The moduli are Voigt's averages, an upper bound. Neighbours are counted within 1.32 times the cation's usual distance to its three nearest anions, and their means are over the cations. The mean bond length averages each kind of bond's median. The formation energy is from the elements' crystals and molecules, whose runs had their own cutoff and k-meshes, with no correction. The electrons' responses are plain r²SCAN's. The spectrum is of independent electrons on a finer mesh, with the empty bands raised by HSE06's shift. Tauc's line is fitted where α is 30,000 to 200,000 per cm, and no gap is given where it ends well below the cells' lowest transitions. The index is at 633 nm, from ε∞ in a finite field, with that spectrum's dispersion.", "check_against_measurements": {"summary": "Against measurements on dense films and bulk glasses of oxides and oxynitrides, this method's mean error, and its root-mean-square error in a change, were: density 1% low and 5% (45 cases); Young's modulus 18% low and 21% (29 cases); index 1% high and 3% (34 cases); dielectric constant κ 3% low and 37% (76 cases); Tauc gap 13% low and 23% (31 cases, and 1 with no value). Over amorphous materials of all sorts, they were 1% high and 2% for 50 bond lengths, and 1% high and 13% for 53 coordination numbers. No formation energy or thermal conductivity was compared.", "properties": {"density": {"bar": "met", "least_change_taken_as_resolved": "12%"}, "Young's modulus": {"bar": "missed, with an error in a change of 21% (23% among films), against a bar of 11% and 64% for predicting no change", "least_change_taken_as_resolved": "26%"}, "refractive index": {"bar": "missed, with an error in a change of 4.1% among films, against a bar of 3.5% and 19% for predicting no change", "least_change_taken_as_resolved": "7%"}, "dielectric constant κ": {"bar": "missed, with an error in a change of 37% (45% among films), against a bar of 15% and 90% for predicting no change", "least_change_taken_as_resolved": "57%"}, "Tauc gap": {"bar": "missed, with an error in a change of 23%, against a bar of 9% and 39% for predicting no change", "least_change_taken_as_resolved": "26%"}, "mean bond length": {"bar": "missed, with an error in a change of 2.7% among films, against a bar of 2% and 22% for predicting no change", "least_change_taken_as_resolved": "4%"}, "mean coordination number": {"bar": "missed, with an error in a change of 13% (15% among films), against a bar of 10% and 69% for predicting no change", "least_change_taken_as_resolved": "17%"}}}, "atoms_in_the_cell": {"O": 64, "Si": 28, "Zn": 8}, "density_g_per_cm3": 2.749, "youngs_modulus_gpa": 63.401, "mean_coordination": 3.944, "mean_bond_length_angstrom": 1.688, "formation_energy_ev_per_atom": -2.715, "static_dielectric_constant": 5.308, "refractive_index": 1.545, "tauc_gap_ev": 5.151, "bulk_modulus_gpa": 39.177, "shear_modulus_gpa": 25.767, "electronic_dielectric_constant": 2.355, "hse06_gap_between_levels_at_gamma_ev": 5.365, "failures": [], "structure_from_the_learned_potential": {"cubic_cell_side_angstrom": 11.273, "positions_angstrom": {"O": [[7.97, 0.608, 10.301], [1.104, 10.344, 0.849], [8.017, 7.894, 1.258], [3.695, 3.116, 0.729], [5.896, 4.635, 0.438], [3.685, 9.195, 2.806], [9.669, 8.517, 10.552], [0.144, 9.394, 5.106], [2.827, 7.011, 1.584], [1.668, 0.295, 4.743], [7.29, 6.644, 4.279], [10.29, 5.636, 8.487], [9.811, 11.085, 0.784], [5.229, 8.618, 8.742], [10.588, 3.812, 1.21], [1.513, 5.31, 8.169], [0.096, 0.651, 2.707], [6.711, 4.901, 8.635], [2.394, 6.482, 4.232], [9.269, 10.583, 4.146], [5.914, 1.947, 11.206], [6.645, 3.484, 6.46], [6.527, 10.1, 0.827], [10.16, 10.811, 9.445], [0.73, 2.745, 4.307], [9.342, 5.471, 2.942], [2.609, 8.363, 8.47], [7.442, 8.743, 5.842], [3.821, 10.588, 7.818], [9.314, 1.939, 5.252], [11.074, 3.196, 7.615], [10.771, 9.31, 2.532], [9.948, 6.269, 0.518], [10.153, 1.962, 10.613], [1.256, 2.16, 0.427], [9.171, 5.274, 5.529], [9.62, 7.748, 4.302], [3.303, 0.512, 0.5], [4.715, 3.604, 9.58], [0.388, 4.012, 10.084], [1.387, 10.474, 7.124], [4.834, 10.717, 4.659], [4.475, 3.661, 7.265], [6.823, 9.038, 3.243], [6.599, 2.136, 8.631], [6.441, 10.506, 7.422], [4.163, 6.443, 9.721], [4.032, 6.576, 7.208], [5.05, 8.064, 4.812], [8.774, 10.996, 6.565], [4.844, 1.995, 5.228], [8.554, 9.015, 8.238], [0.597, 5.807, 2.279], [4.772, 4.664, 4.762], [5.354, 1.301, 2.778], [7.816, 6.672, 10.208], [7.103, 0.71, 4.698], [5.51, 11.183, 9.708], [2.025, 10.631, 9.722], [11.199, 8.643, 8.384], [3.382, 9.181, 0.207], [5.382, 7.789, 1.353], [2.748, 9.221, 5.263], [2.495, 1.74, 2.687]], "Si": [[5.139, 3.493, 5.735], [5.536, 0.876, 4.284], [5.254, 10.215, 8.442], [5.892, 3.561, 8.217], [2.697, 1.924, 1.112], [6.701, 8.115, 4.559], [8.894, 6.265, 4.302], [6.533, 1.153, 9.901], [2.441, 10.486, 11.264], [7.822, 9.783, 7.029], [11.06, 10.689, 1.716], [9.54, 0.473, 10.603], [6.713, 8.761, 1.63], [1.467, 10.193, 5.54], [5.071, 3.411, 11.186], [0.132, 4.442, 8.532], [3.858, 8.289, 1.465], [1.218, 1.405, 3.63], [11.225, 2.986, 11.231], [1.955, 6.409, 2.765], [10.2, 9.244, 4.053], [8.838, 7.335, 11.259], [4.08, 9.353, 4.374], [4.049, 7.513, 8.511], [9.93, 9.231, 9.12], [10.384, 5.323, 1.735], [2.381, 9.996, 8.287], [8.631, 0.467, 5.124]], "Zn": [[3.985, 6.259, 5.337], [0.705, 7.029, 8.267], [5.989, 5.965, 10.367], [8.381, 3.583, 5.699], [5.636, 0.352, 1.271], [3.421, 4.927, 8.491], [11.099, 2.74, 5.87], [8.452, 5.602, 8.684]]}}, "structure_relaxed_by_dft": {"cubic_cell_side_angstrom": 11.213, "positions_angstrom": {"O": [[7.928, 0.584, 10.215], [1.125, 10.299, 0.847], [8.046, 7.89, 1.268], [3.703, 3.119, 0.756], [5.913, 4.643, 0.493], [3.683, 9.107, 2.757], [9.71, 8.441, 10.479], [0.077, 9.377, 5.11], [2.86, 6.902, 1.594], [1.604, 0.342, 4.736], [7.222, 6.561, 4.268], [10.236, 5.649, 8.468], [9.755, 10.995, 0.757], [5.221, 8.588, 8.728], [10.541, 3.735, 1.221], [1.516, 5.272, 8.112], [0.071, 0.668, 2.676], [6.666, 4.921, 8.578], [2.344, 6.437, 4.242], [9.159, 10.509, 4.055], [5.919, 1.961, 11.166], [6.567, 3.49, 6.416], [6.49, 10.051, 0.81], [10.131, 10.75, 9.357], [0.696, 2.802, 4.238], [9.274, 5.404, 2.93], [2.598, 8.332, 8.429], [7.368, 8.676, 5.817], [3.82, 10.524, 7.723], [9.278, 1.925, 5.2], [10.952, 3.198, 7.576], [10.743, 9.24, 2.517], [9.889, 6.179, 0.497], [10.115, 1.941, 10.53], [1.291, 2.12, 0.392], [9.128, 5.218, 5.521], [9.545, 7.687, 4.276], [3.35, 0.491, 0.534], [4.707, 3.618, 9.561], [0.407, 4.002, 10.039], [1.369, 10.469, 7.095], [4.793, 10.64, 4.621], [4.413, 3.643, 7.248], [6.756, 8.958, 3.222], [6.57, 2.152, 8.579], [6.447, 10.481, 7.403], [4.114, 6.441, 9.752], [4.042, 6.535, 7.218], [4.984, 7.991, 4.799], [8.77, 10.904, 6.494], [4.763, 1.958, 5.23], [8.526, 8.935, 8.187], [0.592, 5.754, 2.254], [4.663, 4.622, 4.718], [5.319, 1.315, 2.765], [7.762, 6.696, 10.156], [7.041, 0.723, 4.705], [5.442, 11.162, 9.659], [2.062, 10.62, 9.667], [11.171, 8.603, 8.269], [3.368, 9.087, 0.173], [5.398, 7.707, 1.28], [2.677, 9.182, 5.202], [2.484, 1.735, 2.687]], "Si": [[5.05, 3.466, 5.707], [5.48, 0.866, 4.271], [5.239, 10.179, 8.394], [5.859, 3.573, 8.163], [2.719, 1.911, 1.118], [6.632, 8.036, 4.539], [8.833, 6.2, 4.287], [6.499, 1.168, 9.845], [2.466, 10.426, 11.208], [7.8, 9.717, 6.985], [11.006, 10.625, 1.699], [9.496, 0.456, 10.518], [6.701, 8.708, 1.605], [1.413, 10.167, 5.514], [5.084, 3.424, 11.168], [0.118, 4.437, 8.495], [3.865, 8.191, 1.423], [1.18, 1.435, 3.601], [11.19, 2.948, 11.165], [1.948, 6.33, 2.764], [10.117, 9.183, 4.018], [8.831, 7.301, 11.197], [4.028, 9.282, 4.336], [4.038, 7.483, 8.514], [9.913, 9.168, 9.042], [10.324, 5.25, 1.728], [2.376, 9.967, 8.23], [8.582, 0.459, 5.068]], "Zn": [[3.927, 6.221, 5.357], [0.761, 7.004, 8.204], [5.953, 5.998, 10.378], [8.304, 3.532, 5.664], [5.582, 0.352, 1.259], [3.396, 4.891, 8.52], [11.037, 2.793, 5.82], [8.396, 5.625, 8.632]]}}, "run_times": ["melt and quench on the learned potential PET-MAD-S 1.6 (with VASP's single points, to correct its pressure), 6 runs (100 atoms): 5,535 to 5,880 s each on 4 vCPUs (AMD EPYC).", "r²SCAN+rVV10 relaxation in VASP, 6 runs (100 atoms): 511 to 3,012 s each on 16 vCPUs (AMD EPYC).", "r²SCAN response to a field in VASP, 4 runs (100 atoms): 1,295 to 1,739 s each on 16 vCPUs (AMD EPYC).", "r²SCAN response to a field in VASP (again, by damped steps, as the Born charges had missed their sum rule), 3 runs (100 atoms): 1,058 to 1,647 s each on 16 vCPUs (AMD EPYC, Intel Xeon).", "r²SCAN+rVV10 force constants in VASP, 4 runs (100 atoms): 1,351 to 2,055 s each on 16 vCPUs (AMD EPYC, Intel Xeon).", "r²SCAN+rVV10 elastic constants in VASP, 6 runs (100 atoms): 1,616 to 2,989 s each on 16 vCPUs (AMD EPYC).", "HSE06 levels in VASP, 4 runs (100 atoms): 176 to 262 s each on 16 vCPUs (AMD EPYC, Intel Xeon).", "r²SCAN optical spectrum in VASP, 4 runs (100 atoms): 420 to 949 s each on 16 vCPUs (AMD EPYC, Intel Xeon)."]}